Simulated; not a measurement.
{"formula": "ScCr4Al8", "space_group": "I4/mmm", "property": "Bader charges", "method": {"name": "r²SCAN, with Bader's analysis of the density", "program": "our DFT code", "known_error": "In our tests on over 100 crystals, our DFT code's and VASP's mean charges of an element differed by 0.01 e in the median, and by about 0.3 e at most, in perchlorates, where our DFT code's match a calculation with all the electrons."}, "notes": ["Sites are numbered by element in the order of the structure's list, and are given only where an element's atoms differ by 0.05 e or more.", "A Bader charge is not an oxidation state: in a salt it's usually smaller, and in an alloy it also counts how the atoms share the space.", "Our own script averages the atoms' charges, and gives any maximum of the density on a bond between two like atoms of a non-metal or metalloid to those atoms.", "Electrons between the atoms, as in an electride, count as an atom's unless the density has a maximum there.", "The remaining notes are on the crystal's structure and ground state.", "r²SCAN puts the magnetic metals Cr, Fe and Co too low in energy beside many of their compounds, so one that has been made can seem unstable, most of all where that element is among its competing phases.", "r²SCAN can give a metal moments that are too large, or that the real one lacks, and can choose the wrong order."], "values": {"mean_charges_e": {"Sc": 1.54, "Cr": -0.64, "Al": 0.13}, "charges_of_unlike_sites_e": {"Al1": 0.2, "Al2": 0.06}, "mean_basin_volumes_Å3": {"Sc": 12.6, "Cr": 17.1, "Al": 15.5}}, "structure": {"cell": {"a": 8.918, "c": 5.155}, "sites": [["Sc", "2a", 0, 0, 0], ["Cr", "8f", 0.25, 0.25, 0.25], ["Al", "8i", 0.3458, 0, 0], ["Al", "8j", 0.2773, 0.5, 0]], "relaxed_in": "r²SCAN", "starting_structure": "a guess, made by putting other elements into another crystal's structure, and relaxing or resizing it with learned potentials"}, "ground_state": {"method": "r²SCAN", "program": "our DFT code", "energy_above_hull_meV_per_atom": 39, "magnetic_order": "antiferromagnetic"}, "run_times": {"this_property": ["Our DFT code, r²SCAN single point with Bader charges (26 atoms, 250 k-points, spin-polarised): 59 s on 16 vCPUs (AMD EPYC)."]}}